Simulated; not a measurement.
{"formula": "BaAu", "space_group": "Pnma", "property": "surface energy and work function", "of": {"face": "(0 0 1)", "termination": "BaAu, with BaAu at 1.42 Å beneath it as cut"}, "method": {"name": "r²SCAN on a slab", "program": "dft", "known_error": "In our r²SCAN tests, work functions were 0.2 eV too low on average and up to 0.7 (37 faces of 16 crystals), and five elements' mean surface energies within 21% of measurement; compounds' are untested."}, "notes": ["The surface stress is rough: in our test on one face of a metal, it went from 0.8 to 1.9 N/m with the mesh and the thickness.", "The cut breaks 14.3 Ba–Au (3.42 to 3.44 Å) and 4.8 Au–Au (3.13 Å) bonds per nm², for the two new faces together.", "The slab is bare and stoichiometric. A learned potential (PET-OMat) chose its cut and starting positions, from which r²SCAN relaxed it. A reconstruction may have been missed, and no other thickness was tried.", "The values leave out spin–orbit coupling."], "structure": {"cell": {"a": 8.364, "b": 5.002, "c": 6.403}, "sites": [["Ba", "4c", 0.1857, 0.25, 0.14], ["Au", "4c", 0.0381, 0.25, 0.6378]], "relaxed_in": "r²SCAN", "starting_structure": "a measured one from the Crystallography Open Database", "slab": {"atoms": 16, "thickness_A": 12.8, "surface_cell": {"a": 5.0, "b": 8.36, "gamma": 90.0}}}, "values": {"surface_energy_J_per_m2": 0.47, "work_function_eV": 2.27, "tensile_surface_stress_averaged_over_directions_N_per_m": 0.5, "outer_atoms_move_out_from_slab_middle_A": {"Ba": 0.0, "Au": -0.28}}, "ground_state": {"method": "r²SCAN", "program": "dft", "energy_above_hull_meV_per_atom": 0, "magnetic_order": "none"}, "run_times": {"this_property": ["The learned potential PET-OMat, first guess at the structure, which DFT may not use (8 atoms): 14 s on 4 vCPUs (AMD EPYC).", "The learned potential PET-OMat, screening and relaxations of candidate slabs, 3 runs (at most 112 atoms): from 28 s (1 face) to 2.0 min (13 faces) on 16 vCPUs (AMD EPYC), summing to 3.0 min.", "r²SCAN relaxation in a fixed cell, 4 runs (cell with vacuum): from 27 s (16 atoms, 48 k-points, 3 steps) to 52 s (16 atoms, 48 k-points, 4 steps) on 16 vCPUs (AMD EPYC), summing to 2.6 min.", "r²SCAN single point, 7 runs: from 15 s (8 atoms, 847 k-points) to 52 s (16 atoms, 99 k-points, cell with vacuum) on 16 vCPUs (AMD EPYC), summing to 3.2 min.", "Together these used 2.4 vCPU-hours.", "These runs were for 4 cuts of its faces together."]}}